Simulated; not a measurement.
{"what": "Modifying a surface, as before an etch: O replaced by S, on bare rutile TiO₂(110)", "coverage": "9 exchanges in the cell, which is 7.8 per nm², or 3/2 for each (1×1) cell of the unreconstructed face", "series": "The coverage changes, through 1, 2, 3, 4, 6 and 9 in the cell.", "method": "Plane-wave PAW DFT in our DFT code, with a smooth cutoff centred on 570 eV, a Γ-centred 2×2 mesh, a dipole correction, and Gaussian smearing of 0.02 eV, extrapolated to zero. Slabs and gases were relaxed in r²SCAN+rVV10. RPBE, rev-vdW-DF2 and HSE06 are single points on the r²SCAN+rVV10 structures and lattice, and of those only rev-vdW-DF2 has dispersion. The cell keeps the untreated lattice, so a modified layer can be strained. Energies have no zero-point, thermal or spin–orbit terms, and none is a barrier. Each slab's energy had a search for lower electronic states, spin-polarised ones included (a lighter one in HSE06). Each gas is the lowest of a few shapes, in each functional's own lowest spin, which needn't be the measured ground state.", "starting_surface": "Ti₃₆H₁₂O₇₈, over 114.8 Å². The slab was cut from the bulk crystal, with 3 trilayers, of which the lowest is held. Its back has split water, which stands in for the crystal below. Binding on this face swings with the number of layers. On the bare slab, split water is bound about 0.1 eV (8%) more strongly than the mean for six and seven layers, and NH₃ within 2% of it. The slab's highest filled level lies in its lower half, about 0.3 eV inside the upper half's gap.", "search": "Basin hopping with short anneals, on the learned potentials PET-MAD-XS and PET-MAD-S (1.6), which have no spin, tried 12,989 structures, with the added atoms on the surface, in its bonds and beneath it. From the lowest, 400 more were tried on another learned potential. The surface's own atoms could move, but none was added or lost beyond the exchange, which fixes only the net composition. A structure didn't count if a molecule had come off, if two like added atoms had bonded, if one lay among the held atoms, or if it stood over 6 Å above the starting top. DFT calculated 20 of them and relaxed 16, with PET-MAD-S choosing the optimiser's steps. The lowest in this cell needn't be the real surface's form, nor one that it can reach.", "known_errors": "This surface's values haven't been checked against measurements. On elemental metals, r²SCAN+rVV10 overbound 14 measured adatoms by a mean 12% of their bonds (0.41 eV), and RPBE erred by 5%. Against nine measured enthalpies of reactions among main-group gases, the bare electronic energies were off by a mean 2% (0.16 eV) in r²SCAN+rVV10, 8% in RPBE, 5% in rev-vdW-DF2 and 2% in HSE06. Against four of tungsten's fluorides, which also lack spin–orbit coupling, r²SCAN+rVV10 overbound by a mean 7% (0.9 eV). Removal energies haven't been checked against measurements, and aren't etch rates. They can jump by several eV between coverages, with how well the hole heals. Of about 1,600 whose remaining atoms another calculation also reached, a fifth were over 10% lower with the rest in its lowest known form. RPBE's removal energies can be far below the others'. In one test each on Si, TiN and HfO₂, relaxing the slabs in RPBE at its own volume raised them by 1, 5 and 19% (up to 0.65 eV), which closed under a fifth of that difference. A second search, twice as hard and from another seed, ended over 0.05 eV a cell above or below the first in 3 of 78 plain overlayers, and in 33 of 76 rebuilt layers. Those 33 differed by a median 3% of the mean reaction energy (0.04 eV), and four by over 10%. On the same structures and one k-point, VASP differed from our DFT code by a mean 0.7% in both 173 reaction energies (0.01 eV) and 100 removal energies (0.03 eV).", "lowest_structure_in_r²SCAN+rVV10": "The added atoms lie on the surface, and break none of its back bonds.", "reaction_energies_eV (negative is downhill)": [{"reaction": "O(surface) + H₂S(g) → S(surface) + H₂O(g)", "mean_from_the_starting_surface": {"r²SCAN+rVV10": 0.66, "RPBE": 0.83, "rev-vdW-DF2": 0.61, "HSE06": 0.71}, "methods_on_its_sign": "they agree", "mean_from_6_to_9_in_the_cell": {"r²SCAN+rVV10": 0.68, "RPBE": 0.78, "rev-vdW-DF2": 0.57, "HSE06": 0.75}}, {"reaction": "O(surface) + 1/2 S₂(g) → S(surface) + 1/2 O₂(g)", "mean_from_the_starting_surface": {"r²SCAN+rVV10": 2.33, "RPBE": 2.43, "rev-vdW-DF2": 2.27, "HSE06": 2.38}, "methods_on_its_sign": "they agree"}], "the_modified_layer": {"about": "All in r²SCAN+rVV10, as means over each group. For the surface's own atoms, two numbers are the values before and after the modification. Bonds are judged by distance. A back bond joins two of the starting surface's atoms, other than H and terminal groups, and counts as broken once it's 25% longer or another atom has gone into it. ICOHP (more negative for a stronger covalent bond, and not a bond energy) and the bond order ICOBI come from our DFT code's own, still provisional projection, and compare only between bonds of the same elements. Bader's charges are left out where their basins are in doubt. Löwdin's depend on the projection, and show only trends.", "added_atoms": [{"atoms": "7 S, bonded to 3 Ti", "height_over_those_Å": 1.43, "Bader_charge_e": -0.91, "Löwdin_charge_e": -0.4, "S–Ti": {"length_Å": 2.449, "range_Å": [2.3, 2.62], "ICOHP_eV": -3.11, "ICOBI": 0.65}}, {"atoms": "2 S, bonded to 2 Ti", "height_over_those_Å": 1.8, "Bader_charge_e": -0.76, "Löwdin_charge_e": -0.31, "S–Ti": {"length_Å": 2.317, "range_Å": [2.23, 2.41], "ICOHP_eV": -4.08, "ICOBI": 0.96}}], "lowest_and_highest_added_atom_over_the_starting_top_Å": [-0.26, 0.58], "mean_distance_to_the_nearest_like_added_atom_Å": {"S": 3.03}, "the_surface's_atoms": [{"atoms": "1 Ti, bonded to 1 S of the added atoms", "rise_Å": -0.16, "Bader_charge_e": [2.33, 2.2], "change_of_Löwdin_charge_e": -0.19, "back_bonds_an_atom": {"before": 5.0, "kept": 4.0, "lost_in_the_exchange": 1.0}, "kept_back_bonds": {"to": "O", "length_Å": [1.903, 1.873], "ICOHP_eV": [-4.81, -5.0], "ICOBI": [0.745, 0.735]}}, {"atoms": "6 Ti, bonded to 2 S of the added atoms", "rise_Å": -0.03, "Bader_charge_e": [2.33, 2.15], "change_of_Löwdin_charge_e": -0.23, "back_bonds_an_atom": {"before": 5.5, "kept": 4.0, "lost_in_the_exchange": 1.5}, "kept_back_bonds": {"to": "O", "length_Å": [1.982, 1.969], "ICOHP_eV": [-4.01, -3.98], "ICOBI": [0.589, 0.574]}}, {"atoms": "4 Ti, bonded to 3 S of the added atoms", "rise_Å": -0.11, "Bader_charge_e": [2.33, 2.08], "change_of_Löwdin_charge_e": -0.3, "back_bonds_an_atom": {"before": 5.8, "kept": 3.0, "lost_in_the_exchange": 2.8}, "kept_back_bonds": {"to": "O", "length_Å": [2.027, 1.939], "ICOHP_eV": [-3.57, -4.22], "ICOBI": [0.51, 0.616]}}], "broken_back_bonds_in_the_cell": 0}, "levels_eV": {"about": "The edges are the highest filled and lowest empty levels on the mesh, from the vacuum over the top face. The whole slab's are often states of its untreated back, so the upper half's take only levels with a third or more of their weight above about the starting slab's middle, and can jump by 1 eV or more as a level crosses that share. They are a thin slab's, which may be surface states, and aren't the bulk's ionisation energy or electron affinity.", "edges": {"r²SCAN+rVV10": {"before": {"whole_slab": [-7.53, -5.29], "upper_half": [-7.93, -5.29]}, "after": {"whole_slab": [-6.36, -5.84], "upper_half": [-6.37, -5.71]}}, "HSE06": {"before": {"whole_slab": [-8.27, -4.87], "upper_half": [-8.65, -4.87]}, "after": {"whole_slab": [-6.64, -5.47], "upper_half": [-6.64, -5.33]}}}, "rise_of_the_vacuum_level_over_the_held_atoms'_potential": {"r²SCAN+rVV10": 0.61, "RPBE": 0.63, "rev-vdW-DF2": 0.47, "HSE06": 0.65}}, "other_structures": {"others_that_r²SCAN+rVV10_relaxed_to_within_0.01_to_0.2_eV_a_cell": 2, "some_with_other_sites_or_bonds (which needn't be the next lowest)": [{"r²SCAN+rVV10_energy_above_this_one_eV_a_cell": 0.05, "added_atoms": "6 S bonded to 3 Ti; 3 S bonded to 2 Ti. Broken bonds of the surface's own: 0."}, {"r²SCAN+rVV10_energy_above_this_one_eV_a_cell": 0.3, "added_atoms": "5 S bonded to 3 Ti; 2 S bonded to 2 Ti; 1 S bonded to 3 Ti, with at least one of those over 0.6 Å above it; 1 S bonded to 4 Ti, with at least one of those over 0.6 Å above it. Broken bonds of the surface's own: 1."}]}, "structure": {"about": "Relaxed in r²SCAN+rVV10, in Cartesian Å, and without its 84 deepest atoms.", "cell": [[10.972, 0.0, 0.0], [3.312, 10.46, 0.0], [0.0, 0.0, 30.0]], "added": ["S 5.19 7.66 12.66", "S 9.00 2.65 12.64", "S 8.17 8.72 12.50", "S 7.17 0.15 12.46", "S 3.36 5.39 12.44", "S 11.88 3.64 12.44", "S 11.35 7.02 11.96", "S 1.79 0.07 11.87", "S 4.24 1.82 11.82"], "others": ["O 9.03 5.25 11.00", "O 6.57 3.46 10.99", "O 13.68 8.69 10.97", "Ti 6.50 8.66 10.90", "Ti 7.81 1.95 10.88", "Ti 4.00 7.20 10.82", "Ti 10.19 3.61 10.81", "Ti 2.01 2.16 10.79", "Ti 1.76 5.27 10.78", "Ti 9.26 7.18 10.77", "Ti 8.89 10.43 10.77", "Ti 11.75 9.07 10.76", "Ti 4.60 3.89 10.76", "O 9.08 0.36 10.52", "O 5.34 5.59 10.49", "Ti 10.89 0.04 10.48", "Ti 7.17 5.15 10.44", "O 7.42 7.06 10.41", "O 11.18 1.93 10.35", "O 9.95 8.87 10.21", "O 2.81 3.76 10.18", "O 7.45 9.76 9.60", "O 5.12 8.07 9.56", "O 8.89 2.83 9.56", "O 6.54 1.03 9.55", "O 11.32 4.58 9.55", "O 2.71 6.31 9.53", "O 2.37 1.67 8.85", "O 11.99 8.71 8.82", "O 9.54 6.87 8.81", "O 4.85 3.48 8.81", "O 3.45 10.30 8.71", "O 7.26 5.07 8.67"]}, "run_times": ["r²SCAN+rVV10 relaxation of the starting surface in our DFT code, with other functionals' single points (126 atoms): 2,396 s on 16 vCPUs (Intel Xeon).", "r²SCAN+rVV10 relaxations of a gas in our DFT code, with other functionals' single points, 4 runs (2 to 3 atoms): 143 to 800 s each on 8 vCPUs (AMD EPYC).", "relaxations with the treatment undone, on the learned potential PET-MAD-S (1.6): 301 s on 16 vCPUs (Intel Xeon Platinum 8259CL).", "HSE06 single points in our DFT code, from r²SCAN+rVV10's states (126 atoms): 1,237 s on 32 vCPUs (Intel Xeon).", "basin hopping on the learned potentials PET-MAD-XS and PET-MAD-S (1.6), 2 runs (126 atoms): 1,951 to 2,868 s each on 16 vCPUs (AMD EPYC).", "random changes to structures, with no calculation, 2 runs: 10 to 11 s each on 4 vCPUs (AMD EPYC).", "relaxations with a learned potential, and not DFT, 2 runs (126 atoms): 11 to 15 s each on one shared H100.", "r²SCAN+rVV10 relaxations of a coverage's candidates in our DFT code, with other functionals' single points (126 atoms): 6,629 s on 16 vCPUs (AMD EPYC).", "HSE06 single points in our DFT code, from r²SCAN+rVV10's states (126 atoms): 65 s on one H100."]}